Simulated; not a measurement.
{"formula": "K2CuIn3Se6", "space_group": "C2/c", "property": "a calculation that gave no result", "of": "the paramagnet's gap, local moments and mass enhancement, from its d electrons' repulsion", "method": {"name": "DFT+DMFT, starting from the crystal as relaxed in r²SCAN+rVV10", "program": "Quantum ESPRESSO 7.5", "settings": {"double_counting": "fixed", "kelvin": 600, "anion_u": true}, "in_general": "Dynamical mean-field theory solves open d shells' density–density repulsion by quantum Monte Carlo, without magnetic order, spin–orbit coupling or correlations between atoms. It starts from DFT, with a fixed U lowering anions' p levels. U is from linear response (±0.5 eV), and J 70% of the atom's. Gaps are mostly within 1 eV of measurement (Fe₂O₃'s is nearly doubled), γ within about threefold. Some Mott insulators stay metallic. Its bands are r²SCAN's, or PBEsol's if that loop fails, lets a d count run away or loses a high spin. In our tests its gaps on r²SCAN's and PBEsol's bands differed by up to about 0.8 eV, either way. On r²SCAN's its γ was lower in 9 of 10 metals, typically by 15%, and so further below measurement in 8. On r²SCAN's bands over a third of the high-spin oxides of Mn, Fe and Co didn't settle, and so got no values. On PBEsol's, the fluoride MnF₂'s gap is 2 to 4 eV too narrow. Quantum ESPRESSO gives the bands and U. TRIQS gives the orbitals and lattice sums, and w2dynamics the Monte Carlo, which TRIQS repeats. Our own scripts run the loop, fit the self-energy, and derive gaps, masses and γ."}, "notes": ["Its times may leave out other runs that it had begun."], "structure": {"cell": {"a": 11.464, "b": 11.473, "c": 21.231, "beta": 97.87}, "sites": [["K", "8f", 0.0696, 0.1747, 0.0838], ["K", "8f", 0.1538, 0.451, 0.4162], ["Cu", "8f", 0.25, 0.1869, 0.75], ["In", "4e", 0, 0.0613, 0.25], ["In", "4e", 0, 0.5647, 0.25], ["In", "8f", 0.0346, 0.1869, 0.8859], ["In", "8f", 0.2154, 0.437, 0.6138], ["Se", "8f", 0.061, 0.3217, 0.5381], ["Se", "8f", 0.1037, 0.4218, 0.1794], ["Se", "8f", 0.1247, 0.0595, 0.68], ["Se", "8f", 0.1395, 0.2042, 0.3206], ["Se", "8f", 0.1602, 0.3145, 0.82], ["Se", "8f", 0.1686, 0.0521, 0.962]], "relaxed_in": "r²SCAN+rVV10", "starting_structure": "a measured one from the Crystallography Open Database"}, "notes_on_the_results": {"notes": ["In PBEsol without spin, the d shell of Cu has under 0.25 states in the nearest 1.5 eV of the filled bands or of the empty ones. That is this method's cut-off, so it finds no open shell to correlate."]}, "run_times": {"this_calculation": ["Quantum ESPRESSO, PBEsol ground state with its orbital projections (48 atoms): 9.1 min on 16 vCPUs (AMD EPYC)."]}}